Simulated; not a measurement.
{"formula": "K2PtAs2", "space_group": "Cmcm", "property": "dielectric response", "method": {"name": "r²SCAN perturbation theory for the field, and r²SCAN+rVV10 finite displacements for the vibrations, at 0 K", "program": "dft", "known_error": "In our tests against measurements, in r²SCAN, electronic permittivities over 5, in transition metals' compounds, were typically 16% too high (12 crystals), and static ones under 20 in those compounds were 13% off (10, mostly measured at room temperature)."}, "notes": ["The indices and the reflectance, at normal incidence, hold well below the gap and above the vibrations, and the polarisability is by Clausius and Mossotti's relation. A single permittivity is a mean over directions, and the single index and the reflectance follow from the mean electronic permittivity. The principal indices are listed lowest first, and the birefringence is their spread.", "Tensors have x along a and y in the plane of a and b, and a Born tensor is that of the atom at its site's listed position, with a row for each direction of the field. An element's sites are numbered in the structure's order.", "The listed frequencies are harmonic, at Γ and transverse, with each degenerate set given once. Stability away from Γ wasn't calculated.", "The values leave out spin–orbit coupling."], "caution": "Some of these results are doubtful; see the notes after them.", "structure": {"cell": {"a": 6.339, "b": 14.304, "c": 6.02}, "sites": [["K", "4c", 0, 0.203, 0.25], ["K", "4c", 0, 0.5806, 0.25], ["Pt", "4a", 0, 0, 0], ["As", "8g", 0.1913, 0.888, 0.25]], "relaxed_in": "r²SCAN+rVV10", "starting_structure": "a calculated one from the Materials Project"}, "values": {"static_permittivity": 12.9, "electronic_permittivity": 8.82, "ionic_permittivity": 4.08, "refractive_index": 2.97, "principal_refractive_indices": [2.516, 2.729, 3.562], "birefringence": 1.046, "reflectance_below_the_gap": 0.246, "electronic_polarisability_Å3_per_formula_unit": 23.5, "static_permittivity_tensor": [[13.4, 0, 0], [0, 9.1, 0], [0, 0, 16.2]], "electronic_permittivity_tensor": [[7.45, 0, 0], [0, 6.33, 0], [0, 0, 12.7]], "born_charges_e": [{"site": "K1", "mean": 1.23, "tensor": [[0.79, 0, 0], [0, 1.68, 0], [0, 0, 1.23]]}, {"site": "K2", "mean": 1.24, "tensor": [[1.7, 0, 0], [0, 0.84, 0], [0, 0, 1.19]]}, {"site": "Pt", "mean": 0.02, "tensor": [[0.83, 0, 0], [0, -0.27, -0.51], [0, -0.75, -0.5]]}, {"site": "As", "mean": -1.25, "tensor": [[-1.66, 0.89, 0], [1.49, -1.12, 0], [0, 0, -0.96]]}], "infrared_active_frequencies_cm-1": [56, 68, 82, 90, 92, 104, 107, 109, 144, 154, 191, 207, 273], "permittivity_that_each_adds": [0.01, 0.02, 0.59, 0.12, 0.42, 0.31, 0.51, 1.47, 0.08, 0.37, 0.0, 0.06, 0.12], "other_optical_frequencies_cm-1": [28, 47, 85, 102, 103, 111, 127, 135, 140, 142, 162, 165, 185, 290], "highest_polar_longitudinal_frequency_cm-1": 282}, "ground_state": {"method": "r²SCAN+rVV10", "program": "dft", "energy_above_hull_meV_per_atom": 8, "magnetic_order": "none"}, "notes_on_the_results": {"notes": ["The least direct gap is only 0.33 eV in r²SCAN+rVV10, whose gaps are usually too narrow, so the electronic permittivity and the figures that grow with it may be too large. In our tests r²SCAN's ε∞ was 7% above measurement in GaAs, but 29% in Cu₂O, whose band edge has d states.", "Of the 4.08 that the ions add to the mean permittivity, 1.47 comes from the vibration at 109 cm⁻¹ (kinetic energy 56% K and 39% As), 0.59 from that at 82 cm⁻¹ (92% K) and 0.51 from that at 107 cm⁻¹ (84% K and 15% Pt). The polar vibrations' mean frequency, weighted by what each adds and taken over inverse squares, is 104 cm⁻¹.", "The lowest optical vibration's kinetic energy is 90% Pt, and the highest one's 99% As.", "With so narrow a gap the electronic permittivity can be far off.", "The structure's symmetry forbids piezoelectricity.", "The remaining notes are on the crystal's structure and ground state.", "In r²SCAN+rVV10, a gap as narrow as this crystal's is often half the real one, or less."]}, "run_times": {"this_property": ["r²SCAN+rVV10 finite-difference Γ-point phonons with their ground state (10 atoms, 144 k-points): 43 s on 16 vCPUs (AMD EPYC).", "r²SCAN DFPT permittivity and Born charges with their ground state (10 atoms, 144 k-points, further k-points of its own for the field's response): 1.9 min on 16 vCPUs (AMD EPYC).", "Together these used 41 vCPU-minutes."]}}